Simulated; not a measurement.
{"formula": "TlGdSeS", "space_group": "R3m", "property": "effective masses", "method": {"name": "r²SCAN+rVV10 without spin–orbit coupling or phonons, as the bare bands' conductivity masses, averaged over each edge's carriers at 300 K", "program": "The DFT code and BoltzTraP2 26.3.1", "known_error": "We have no test on magnets, whose masses depend strongly on the functional."}, "notes": ["A carrier's mass is the harmonic mean over directions.", "The distance to the next band is the least at one k-point, among the states within 0.1 eV of the edge.", "The masses are averaged over magnetic domains.", "Spin–orbit coupling on its heavy atoms can change the masses markedly.", "The moments are held in their order, which a real crystal may have lost at 300 K. Another order, even of nearly the same energy, can halve or double a heavy mass.", "The remaining notes are on the crystal's structure and ground state.", "The gap in r²SCAN+rVV10 is typically 20 to 30% too narrow, by our tests.", "r²SCAN+rVV10 can choose the wrong magnetic order, or give one to a crystal that really has none."], "caution": "Some of these results are doubtful; see the notes after them.", "values": {"electron_mass_mₑ": 1.5, "electron_masses_by_direction_mₑ": {"in the ab plane": 1.6, "along c": 1.3}, "electron_density_of_states_mass_mₑ": 3.1, "effective_density_of_conduction_states_at_300_K_per_cm3": 1.4e+20, "distance_to_the_next_conduction_band_of_its_spin_eV": 0.08, "hole_mass_mₑ": 0.36, "hole_masses_by_direction_mₑ": {"in the ab plane": 0.57, "along c": 0.21}, "hole_density_of_states_mass_mₑ": 0.4, "effective_density_of_valence_states_at_300_K_per_cm3": 6.3e+18, "distance_to_the_next_valence_band_of_its_spin_eV": 0.9}, "structure": {"cell": {"a": 4.11, "c": 22.699}, "sites": [["Tl", "3a", 0, 0, 0], ["Gd", "3a", 0, 0, 0.4964], ["Se", "3a", 0, 0, 0.2364], ["S", "3a", 0, 0, 0.7668]], "relaxed_in": "r²SCAN+rVV10", "starting_structure": "a calculated one from the Open Quantum Materials Database"}, "ground_state": {"method": "r²SCAN+rVV10", "program": "dft", "energy_above_hull_meV_per_atom": 2, "magnetic_order": "antiferromagnetic"}, "notes_on_the_results": {"notes": ["HSE06 puts a band edge in another valley, so the masses may differ from these.", "The magnetic cell is twice as large as the crystal's primitive cell. That folds the bands, so the next band can be the same one, brought from another wavevector."]}, "run_times": {"this_property": ["r²SCAN+rVV10 single point with band energies, 5 runs (8 atoms, 196 k-points, spin-polarised): from 16 s (bands at 260 k-points) to 76 s (bands at 274 k-points) on 16 vCPUs, summing to 3.3 min.", "BoltzTraP2, band interpolation and Boltzmann transport (8 atoms, 16 bands, 575 irreducible k-points): 9 s on 4 vCPUs (Intel Xeon).", "Together these used 53 vCPU-minutes."]}}